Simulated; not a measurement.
{"material": "amorphous La₂O₃", "nominal_atomic_percent": {"La": 40.0, "O": 60.0}, "how_its_cells_were_made": "The learned potential PET-MAD-S 1.6 cooled 6 melts of about 100 atoms (starting temperature 3900 to 4300 K) at 85 to 280 K/ps, with its pressure corrected to DFT's, to 45% of their starting temperature, and then to 300 K in a few ps. VASP, in r²SCAN+rVV10 without spin, then relaxed each glass's atoms and volume at 0 K. Springs kept the hot anions from pairing. So fast a quench leaves more disorder than a real glass has, and the composition may really crystallise or unmix.", "cell": "Number 4 of 6. One cell's values scatter about the glass's.", "atoms_in_the_cell": {"La": 40, "O": 60}, "structure": {"method": "A learned potential's quench, last relaxed in r²SCAN+rVV10 by our DFT code.", "cubic_cell_side_angstrom": 12.087, "positions_angstrom": {"La": [[10.97, 5.6, 1.45], [6.05, 3.14, 1.7], [3.51, 2.7, 11.23], [9.82, 10.25, 7.63], [1.39, 8.93, 0.98], [6.91, 10.38, 1.81], [7.91, 4.87, 4.28], [4.34, 6.58, 2.03], [10.76, 1.61, 8.44], [10.33, 8.98, 3.74], [6.44, 10.65, 7.68], [0.82, 11.49, 10.5], [10.31, 6.26, 6.63], [11.25, 3.36, 4.41], [9.6, 1.68, 0.51], [1.39, 4.21, 7.56], [3.66, 11.94, 1.15], [9.51, 9.98, 11.56], [7.71, 2.37, 6.91], [6.64, 0.6, 10.73], [4.6, 9.42, 10.67], [7.0, 8.35, 4.84], [11.12, 6.8, 10.16], [4.24, 7.77, 7.03], [2.31, 6.65, 10.42], [8.61, 4.29, 10.4], [5.06, 0.89, 4.73], [3.71, 0.94, 8.06], [3.39, 9.87, 4.23], [5.07, 4.48, 8.73], [9.08, 0.36, 4.31], [7.72, 7.65, 9.3], [1.28, 6.71, 4.22], [0.18, 0.19, 2.2], [0.41, 3.25, 11.08], [0.91, 8.78, 7.72], [4.48, 4.47, 5.35], [7.63, 7.11, 0.93], [2.34, 3.34, 2.57], [0.79, 0.25, 5.7]], "O": [[9.61, 4.46, 2.92], [10.0, 8.83, 9.51], [3.51, 7.65, 0.02], [6.09, 8.3, 2.46], [5.09, 1.56, 0.31], [5.68, 8.57, 8.7], [8.23, 10.36, 3.97], [11.24, 1.12, 10.8], [7.22, 8.69, 11.41], [11.66, 10.73, 0.44], [8.97, 6.97, 4.59], [11.13, 8.5, 6.14], [7.23, 2.01, 4.32], [8.19, 11.11, 9.26], [10.31, 1.48, 2.71], [0.03, 11.18, 8.11], [3.41, 2.87, 6.83], [5.61, 6.57, 5.22], [9.38, 3.98, 5.85], [5.02, 11.37, 3.04], [9.05, 8.86, 1.58], [5.25, 9.62, 5.79], [0.43, 4.66, 2.88], [6.53, 5.33, 2.26], [0.63, 8.41, 10.83], [6.33, 4.16, 6.81], [5.95, 0.75, 6.86], [0.98, 1.74, 3.84], [0.57, 5.58, 11.72], [6.65, 5.58, 10.05], [3.49, 5.6, 7.22], [3.03, 11.86, 5.8], [0.14, 5.17, 5.71], [11.25, 11.21, 4.17], [9.44, 0.46, 6.61], [10.48, 3.73, 12.0], [5.01, 11.43, 9.34], [8.6, 2.38, 9.05], [0.43, 6.57, 8.29], [8.06, 8.86, 7.06], [8.29, 11.79, 0.33], [9.34, 5.98, 8.7], [5.48, 10.97, 0.08], [4.0, 4.23, 0.95], [1.84, 1.7, 0.79], [2.71, 4.38, 9.76], [2.25, 8.45, 5.82], [2.74, 8.07, 2.86], [11.9, 7.68, 2.58], [2.89, 8.43, 8.91], [4.4, 2.69, 3.5], [0.11, 2.19, 6.64], [7.65, 2.71, 12.02], [3.08, 5.36, 3.69], [2.61, 10.59, 11.69], [9.36, 6.34, 11.71], [11.64, 3.69, 9.09], [2.07, 1.29, 9.79], [1.99, 10.84, 2.54], [5.13, 2.32, 9.53]]}}, "density": {"method": "The volume that VASP's r²SCAN+rVV10 gave after the learned potential's quench.", "known_error": "It was 4% from the measured density (root mean square) in 45 oxide glasses and dense films.", "g_per_cm3": 6.13}, "thermal_conductivity": {"method": "Calculated by the harmonic theory of Allen and Feldman, in r²SCAN+rVV10 without spin, by our plane-wave PAW DFT code. That relaxed the cell's atoms again at its volume, to 0.003 eV/Å, and found its force constants by perturbation theory, at 500 eV and Γ. They were interpolated to 4×4×4 wavevectors, with the long-ranged forces of the Born charges. A mode's diffusivity sums its couplings to the others by the heat flux, and we gave that sum's delta function a Gaussian's standard deviation of 0.76 meV, which is four spacings of the lower half of the modes. The modes have Bose–Einstein statistics, and the structure is frozen at every temperature. Anharmonicity, the long free paths of sound waves, any electrons' heat and a film's interfaces are left out.", "known_error": "It usually reads low, and it failed its check on films. For about 55 bulk oxide glasses at room temperature, it gave a median 0.8 of the measured value, and 0.65 to 1.1 for eight in ten. About a quarter of those were measured as diffusivities, which we multiplied by our own heat capacities. For 19 oxide and nitride films the median was 0.8 too, but that range was 0.5 to 1.6, and it predicted the changes between one laboratory's films no better than assuming none. In–Zn and In–Ga–Zn oxides read 0.45 to 0.75, and no oxide of Hf or Zr could be checked. Other temperatures are nearly unchecked, and the cold values can be much lower still, as Si₃N₄'s was at 100 K.", "cautions": ["Some of these results are doubtful; see the notes after them."], "at_300_k_w_per_m_k": 0.721, "along_x_y_and_z_at_300_k_w_per_m_k": [0.728, 0.711, 0.723], "by_temperature_w_per_m_k": {"100 K": 0.445, "150 K": 0.57, "200 K": 0.645, "250 K": 0.691, "300 K": 0.721, "400 K": 0.754, "500 K": 0.772, "600 K": 0.782}, "notes_on_the_results": {"cautions": ["In this cell, some interpolated modes away from Γ are imaginary, and are left out."]}}, "dielectric_response": {"method": "Perturbation theory in r²SCAN+rVV10 by our DFT code, on a shifted 2×2×2 mesh, with the ions' part from the harmonic modes at Γ. One soft mode can dominate that part in a cell.", "known_error": "These weren't themselves checked against measurements. In 356 oxide cells both constants were a median 2% above those of a method in VASP, whose static constant erred by about 25% against measured oxides. That one was 1.6 to 1.8 times too high for five of nine films with much La or Zr, and only 0.4 to 0.6 of the four highest measured constants, those of Nb₂O₅, SrTa₂O₆, LaLuO₃ and a bismuth borate.", "electronic_dielectric_constant": 4.26, "static_dielectric_constant": 25.6, "mean_born_charges_e": {"La": 4.03, "O": -2.68}}, "notes_on_the_results": {"remarks": ["2 of the 6 melts showed Bragg peaks at first, and ended amorphous only when cooled again, faster."]}, "run_times": ["r²SCAN+rVV10 relaxation, perturbation theory with a field and Allen–Feldman sums in our DFT code (100 atoms): 720 s on 16 vCPUs (AMD EPYC)."]}